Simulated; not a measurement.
{"formula": "Sr6BiAl(BO3)6", "space_group": "R-3", "property": "electric field gradients and quadrupole couplings", "method": {"name": "r²SCAN", "program": "dft", "known_error": "In our tests on 74 crystals, 83 quadrupole couplings of various elements lay typically 10% from the measured ones, and within 25% four times in five, though small ones can be far off."}, "notes": ["The gradients are for atoms at rest. Vzz is the tensor's principal value of largest size. A coupling is the size of eQVzz/h, for the isotope's tabulated quadrupole moment Q (Stone, IAEA, INDC(NDS)-0833, 2021, and for Bi arXiv:2503.19488). A site's number counts its element's sites in the structure's order. The gradients are calculated with harder PAW data than usual, which can change the gradients at elements other than Bi by about a tenth.", "Spin–orbit coupling is left out, which can move the gradients at and beside Bi. In our tests it moved some heavy elements' by next to nothing, and Bi's in Bi₂Se₃ by over half.", "The remaining notes are on the crystal's structure and ground state.", "With spin–orbit coupling a gap in r²SCAN is usually too narrow, so it needn't be nearer the real one than the gap without."], "caution": "Some of these results are doubtful; see the notes after them.", "values": {"sites": {"Sr": {"Vzz_1e21_V_per_m2": -6.75, "asymmetry": 0.57, "isotope": "87Sr", "quadrupole_coupling_size_MHz": 49.7, "highest_NQR_line_MHz": 8.07}, "Bi": {"Vzz_1e21_V_per_m2": -7.69, "asymmetry": 0.0, "Vzz_axis": "along c", "isotope": "209Bi", "quadrupole_coupling_size_MHz": 78.5, "highest_NQR_line_MHz": 13.1}, "Al": {"Vzz_1e21_V_per_m2": 0.14, "asymmetry": 0.0, "isotope": "27Al", "quadrupole_coupling_size_MHz": 0.497, "highest_NQR_line_MHz": 0.149}, "B": {"Vzz_1e21_V_per_m2": 3.1, "asymmetry": 0.21, "isotope": "11B", "quadrupole_coupling_size_MHz": 3.05, "highest_NQR_line_MHz": 1.53}, "O1": {"Vzz_1e21_V_per_m2": -5.95, "asymmetry": 0.42, "isotope": "17O", "quadrupole_coupling_size_MHz": 3.69, "highest_NQR_line_MHz": 1.07}, "O2": {"Vzz_1e21_V_per_m2": -7.24, "asymmetry": 0.53, "isotope": "17O", "quadrupole_coupling_size_MHz": 4.48, "highest_NQR_line_MHz": 1.28}, "O3": {"Vzz_1e21_V_per_m2": -6.24, "asymmetry": 0.99, "isotope": "17O", "quadrupole_coupling_size_MHz": 3.86, "highest_NQR_line_MHz": 1.02}}}, "structure": {"cell": {"a": 12.234, "c": 9.146}, "sites": [["Sr", "18f", 0.0419, 0.472, 0.3039], ["Bi", "3a", 0, 0, 0], ["Al", "3b", 0, 0, 0.5], ["B", "18f", 0.0572, 0.1914, 0.2471], ["O", "18f", 0.0073, 0.2619, 0.1965], ["O", "18f", 0.0322, 0.866, 0.1572], ["O", "18f", 0.0386, 0.1485, 0.3896]], "relaxed_in": "r²SCAN", "starting_structure": "a calculated one from the Materials Cloud three-dimensional crystals database, as copied in the data set Massive Atomic Diversity"}, "ground_state": {"method": "r²SCAN", "program": "dft", "energy_above_hull_meV_per_atom": 0, "magnetic_order": "none"}, "notes_on_the_results": {"notes": ["By Löwdin's projections, Bi's p orbital along the axis of Vzz holds 0.48 electrons, and the two across it 0.47 each on average. These counts move charge from anions to cations, so they compare only between sites with like neighbours, and to about 0.03 electron. In our tests an imbalance of under 0.2 electron followed the gradient poorly.", "Where the asymmetry is near 1, Vzz's sign and axis say little.", "The remaining notes are on the crystal's structure and ground state.", "Without spin–orbit coupling, a wide gap in r²SCAN of an oxide of Bi is typically within about 10% of the measured edge of absorption."]}, "run_times": {"this_property": ["r²SCAN single point with electric field gradients (32 atoms, 100 k-points, 800 eV cutoff): 14 s on 16 vCPUs (AMD EPYC).", "r²SCAN single point (32 atoms, 100 k-points): 8 s on 16 vCPUs (AMD EPYC).", "Together these used 5.9 vCPU-minutes."]}}